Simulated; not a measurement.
{"formula": "C13H17BrN2O", "space_group": "P2_1", "property": "electric field gradients and quadrupole couplings", "method": {"name": "r²SCAN+rVV10", "program": "dft", "known_error": "In our tests on 74 crystals, 83 quadrupole couplings of various elements lay typically 10% from the measured ones, and within 25% four times in five, though small ones can be far off."}, "notes": ["The gradients are for atoms at rest. Vzz is the tensor's principal value of largest size. A coupling is the size of eQVzz/h, for the isotope's tabulated quadrupole moment Q (Stone, IAEA, INDC(NDS)-0833, 2021). A site's number counts its element's sites in the structure's order.", "Our tests had no ²H, and no ¹⁴N in a molecule. Where water or a CH₃, NH₃ or NH₄ group turns, a measured coupling is an average, and can be far smaller.", "The remaining notes are on the crystal's structure and ground state.", "In a crystal of molecules, the gap in r²SCAN+rVV10 was typically 35 to 45% narrower than by G₀W₀ in our tests."], "caution": "Some of these results are doubtful; see the notes after them.", "values": {"sites": {"C1": {"Vzz_1e21_V_per_m2": 0.69, "asymmetry": 0.14}, "C2": {"Vzz_1e21_V_per_m2": 2.75, "asymmetry": 0.12}, "C3": {"Vzz_1e21_V_per_m2": 3.47, "asymmetry": 0.37}, "C4": {"Vzz_1e21_V_per_m2": 2.54, "asymmetry": 0.04}, "C5": {"Vzz_1e21_V_per_m2": 1.18, "asymmetry": 0.74}, "C6": {"Vzz_1e21_V_per_m2": 3.55, "asymmetry": 0.41}, "C7": {"Vzz_1e21_V_per_m2": 3.36, "asymmetry": 0.56}, "C8": {"Vzz_1e21_V_per_m2": 3.75, "asymmetry": 0.48}, "C9": {"Vzz_1e21_V_per_m2": 1.85, "asymmetry": 0.81}, "C10": {"Vzz_1e21_V_per_m2": 2.04, "asymmetry": 0.26}, "C11": {"Vzz_1e21_V_per_m2": 2.76, "asymmetry": 0.18}, "C12": {"Vzz_1e21_V_per_m2": 1.4, "asymmetry": 0.68}, "C13": {"Vzz_1e21_V_per_m2": -3.74, "asymmetry": 0.29}, "H1": {"Vzz_1e21_V_per_m2": 2.8, "asymmetry": 0.03, "isotope": "2H", "quadrupole_coupling_size_MHz": 0.194, "highest_NQR_line_MHz": 0.147}, "H2": {"Vzz_1e21_V_per_m2": 2.78, "asymmetry": 0.04, "isotope": "2H", "quadrupole_coupling_size_MHz": 0.192, "highest_NQR_line_MHz": 0.146}, "H3": {"Vzz_1e21_V_per_m2": 2.8, "asymmetry": 0.02, "isotope": "2H", "quadrupole_coupling_size_MHz": 0.194, "highest_NQR_line_MHz": 0.146}, "H4": {"Vzz_1e21_V_per_m2": 2.88, "asymmetry": 0.06, "isotope": "2H", "quadrupole_coupling_size_MHz": 0.199, "highest_NQR_line_MHz": 0.152}, "H5": {"Vzz_1e21_V_per_m2": 2.65, "asymmetry": 0.05, "isotope": "2H", "quadrupole_coupling_size_MHz": 0.183, "highest_NQR_line_MHz": 0.14}, "H6": {"Vzz_1e21_V_per_m2": 2.89, "asymmetry": 0.08, "isotope": "2H", "quadrupole_coupling_size_MHz": 0.2, "highest_NQR_line_MHz": 0.154}, "H7": {"Vzz_1e21_V_per_m2": 2.66, "asymmetry": 0.05, "isotope": "2H", "quadrupole_coupling_size_MHz": 0.183, "highest_NQR_line_MHz": 0.14}, "H8": {"Vzz_1e21_V_per_m2": 3.07, "asymmetry": 0.15, "isotope": "2H", "quadrupole_coupling_size_MHz": 0.212, "highest_NQR_line_MHz": 0.167}, "H9": {"Vzz_1e21_V_per_m2": 2.94, "asymmetry": 0.07, "isotope": "2H", "quadrupole_coupling_size_MHz": 0.203, "highest_NQR_line_MHz": 0.156}, "H10": {"Vzz_1e21_V_per_m2": 2.85, "asymmetry": 0.18, "isotope": "2H", "quadrupole_coupling_size_MHz": 0.197, "highest_NQR_line_MHz": 0.157}, "H11": {"Vzz_1e21_V_per_m2": 2.69, "asymmetry": 0.04, "isotope": "2H", "quadrupole_coupling_size_MHz": 0.186, "highest_NQR_line_MHz": 0.142}, "H12": {"Vzz_1e21_V_per_m2": 2.63, "asymmetry": 0.04, "isotope": "2H", "quadrupole_coupling_size_MHz": 0.182, "highest_NQR_line_MHz": 0.138}, "H13": {"Vzz_1e21_V_per_m2": 2.76, "asymmetry": 0.06, "isotope": "2H", "quadrupole_coupling_size_MHz": 0.191, "highest_NQR_line_MHz": 0.146}, "H14": {"Vzz_1e21_V_per_m2": 2.61, "asymmetry": 0.04, "isotope": "2H", "quadrupole_coupling_size_MHz": 0.18, "highest_NQR_line_MHz": 0.137}, "H15": {"Vzz_1e21_V_per_m2": 2.73, "asymmetry": 0.06, "isotope": "2H", "quadrupole_coupling_size_MHz": 0.189, "highest_NQR_line_MHz": 0.144}, "H16": {"Vzz_1e21_V_per_m2": 2.71, "asymmetry": 0.04, "isotope": "2H", "quadrupole_coupling_size_MHz": 0.187, "highest_NQR_line_MHz": 0.142}, "H17": {"Vzz_1e21_V_per_m2": 2.88, "asymmetry": 0.06, "isotope": "2H", "quadrupole_coupling_size_MHz": 0.199, "highest_NQR_line_MHz": 0.152}, "O": {"Vzz_1e21_V_per_m2": 17.1, "asymmetry": 0.86, "isotope": "17O", "quadrupole_coupling_size_MHz": 10.6, "highest_NQR_line_MHz": 2.86}, "N1": {"Vzz_1e21_V_per_m2": -6.73, "asymmetry": 0.43, "isotope": "14N", "quadrupole_coupling_size_MHz": 3.32, "highest_NQR_line_MHz": 2.85}, "N2": {"Vzz_1e21_V_per_m2": -6.73, "asymmetry": 0.45, "isotope": "14N", "quadrupole_coupling_size_MHz": 3.33, "highest_NQR_line_MHz": 2.87}, "Br": {"Vzz_1e21_V_per_m2": 5.93, "asymmetry": 0.59, "Vzz_axis": "towards a neighbouring H", "isotope": "79Br", "quadrupole_coupling_size_MHz": 44.2, "highest_NQR_line_MHz": 23.4}}}, "structure": {"cell": {"a": 6.996, "b": 8.413, "c": 11.037, "beta": 102.17}, "sites": [["C", "2a", 0.0384, 0, 0.1442], ["C", "2a", 0.2127, 0.1034, 0.805], ["C", "2a", 0.2672, 0.7348, 0.5405], ["C", "2a", 0.2284, 0.9453, 0.8442], ["C", "2a", 0.2602, 1.0012, 0.1629], ["C", "2a", 0.2769, 0.9172, 0.5521], ["C", "2a", 0.3222, 0.8436, 0.3601], ["C", "2a", 0.3609, 0.8567, 0.2312], ["C", "2a", 0.3819, 0.1883, 0.8035], ["C", "2a", 0.4169, 0.4591, 0.1176], ["C", "2a", 0.4112, 0.8746, 0.8822], ["C", "2a", 0.4143, 0.3543, 0.7623], ["C", "2a", 0.4371, 0.6154, 0.1577], ["H", "2a", 0.0241, 0.5998, 0.9143], ["H", "2a", -0.0086, 0.0111, 0.2322], ["H", "2a", 0.0225, 0.3905, 0.9014], ["H", "2a", 0.0695, 0.1563, 0.7734], ["H", "2a", 0.126, 0.6877, 0.5505], ["H", "2a", 0.0965, 0.8768, 0.8416], ["H", "2a", 0.1383, 0.9678, 0.5636], ["H", "2a", 0.285, 0.5978, 0.3752], ["H", "2a", 0.2742, 0.4043, 0.0914], ["H", "2a", 0.3047, 0.0836, 0.4056], ["H", "2a", 0.3033, 1.005, 0.0735], ["H", "2a", 0.32, 0.1082, 0.2138], ["H", "2a", 0.3842, 0.6775, 0.6072], ["H", "2a", 0.3313, 0.3796, 0.6686], ["H", "2a", 0.3942, 0.9557, 0.6275], ["H", "2a", 0.3772, 0.444, 0.8255], ["H", "2a", 0.4212, 0.7514, 0.9123], ["O", "2a", 0.2831, 0.7124, 0.1659], ["N", "2a", 0.2962, 0.7086, 0.4143], ["N", "2a", 0.3185, 0.9664, 0.4329], ["Br", "2a", 0.2129, 0.3341, 0.3936]], "relaxed_in": "r²SCAN+rVV10", "starting_structure": "a measured one from the Crystallography Open Database"}, "ground_state": {"method": "r²SCAN+rVV10", "program": "dft", "energy_above_hull_meV_per_atom": 158, "magnetic_order": "none"}, "notes_on_the_results": {"notes": ["By Löwdin's projections, Br's p orbital along the axis of Vzz holds 1.84 electrons, and the two across it 1.93 each on average. These counts move charge from anions to cations, so they compare only between sites with like neighbours, and to about 0.03 electron. In our tests an imbalance of under 0.2 electron followed the gradient poorly.", "Where the asymmetry is near 1, Vzz's sign and axis say little.", "The remaining notes are on the crystal's structure and ground state.", "Its volume ends 7% smaller than in the measured structure from which it began. The calculation leaves out thermal and zero-point expansion."]}, "run_times": {"this_property": ["r²SCAN+rVV10 single point with electric field gradients (68 atoms, 72 k-points): 38 s on 16 vCPUs (Intel Xeon).", "r²SCAN+rVV10 single point (68 atoms, 72 k-points): 30 s on 16 vCPUs (AMD EPYC).", "Together these used 18 vCPU-minutes."]}}